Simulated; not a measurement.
{"formula": "Li2PO2N", "space_group": "Cmc2_1", "property": "elastic stiffness", "method": {"name": "r²SCAN, from the stresses under strains of about 1% with the atoms relaxed, at 0 K", "program": "dft", "known_error": "In our tests of r²SCAN on semiconductors and insulators without moments, the bulk modulus was typically 6% from the measured one (167 crystals), and the shear modulus 4%, mostly too high (57)."}, "notes": ["The constants are the independent ones, in Voigt's notation, with x along a and y in the plane of a and b.", "The first three moduli are a polycrystal's, as Hill's means of Reuss's and Voigt's bounds, and they give the sound speeds and the Debye temperature. The hydrostatic bulk modulus is a single crystal's, in the limit of zero pressure. The minimum conductivity is Cahill's estimate of what vibrations alone would carry in the same solid fully disordered, at high temperature, and isn't the crystal's.", "An elastically stable crystal can still have unstable vibrations.", "The remaining notes are on the crystal's structure and ground state.", "The gap in r²SCAN is typically 20 to 30% too narrow, by our tests."], "structure": {"cell": {"a": 9.012, "b": 5.384, "c": 4.701}, "sites": [["Li", "8b", 0.1663, 0.1585, 0], ["P", "4a", 0, 0.3448, 0.498], ["O", "8b", 0.1397, 0.1931, 0.4158], ["N", "4a", 0, 0.385, 0.8423]], "relaxed_in": "r²SCAN", "starting_structure": "a calculated one from the Materials Project"}, "values": {"bulk_modulus_GPa": 94.9, "shear_modulus_GPa": 63.8, "young_modulus_GPa": 156, "poisson_ratio": 0.23, "elastically_stable": true, "elastic_constants_GPa": {"C11": 179, "C12": 42.6, "C13": 40.5, "C22": 183, "C23": 50.9, "C33": 230, "C44": 86.0, "C55": 54.5, "C66": 39.6}, "density_g_per_cm3": 2.65, "hydrostatic_bulk_modulus_GPa": 94.2, "bulk_modulus_bounds_GPa": [94.2, 95.5], "shear_modulus_bounds_GPa": [61.1, 66.5], "universal_anisotropy_index": 0.46, "bulk_over_shear_modulus": 1.49, "young_moduli_along_x_y_z_GPa": [165, 165, 211], "linear_compressibilities_along_x_y_z_per_TPa": [4.06, 3.75, 2.8], "longitudinal_sound_speed_km_per_s": 8.25, "transverse_sound_speed_km_per_s": 4.91, "mean_sound_speed_km_per_s": 5.44, "debye_temperature_K": 764, "minimum_lattice_thermal_conductivity_W_per_m_K": 2.2}, "ground_state": {"method": "r²SCAN", "program": "dft", "energy_above_hull_meV_per_atom": 0, "magnetic_order": "none"}, "run_times": {"this_property": ["r²SCAN relaxation in a fixed cell for the elastic constants, 6 runs (12 atoms, 160 k-points): from 10 s (5 steps) to 13 s (6 steps) on 16 vCPUs (AMD EPYC), summing to 70 s.", "r²SCAN relaxation in a fixed cell for the elastic constants (12 atoms, 160 k-points, 3 steps): 12 s on 4 vCPUs (AMD EPYC).", "Together these used 19 vCPU-minutes."]}}